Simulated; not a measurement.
{"series": "Selective deposition: each precursor on bare amorphous HfO₂", "what_changes": "the precursor", "about": "These values are gathered from the members' own records, and the series may have further members that aren't given here. A pair of members is compared in the methods that have both. The methods disagree on it if two put it in opposite orders, each by more than any stated margin, and it's otherwise too close to tell if one is within that margin. Signs are counted likewise. A percentage is null where the mean size is within the margin. Agreement between methods doesn't show that they're right.", "quantities": [{"quantity": "the whole molecule's adsorption energy, in eV", "methods_and_checks": ["Plane-wave PAW DFT on slabs in the DFT code. Learned potentials proposed the structures, r²SCAN+rVV10 converged them, and any other method is a single point on those. Energies have no zero-point terms. The fastest of the searched reactions is taken for each member, by transition-state theory at 250 °C and 10 Pa, so its sort can change along the series. No rate can exceed the gas's collisions with a site. A star marks what is bound to the surface, and an amorphous face is one small patch, whose sites may not be typical. A product can fall back until its by-product leaves, or until a further step uses it up, which is assumed to take a second. An H atom that splits off an arriving molecule on a metal is assumed not to return. This method's transition states missed our check against measurements: r²SCAN+rVV10 put 18 of 19, mostly of small molecules on silicon and metals, lower against the gas than experiments do, and was off by 0.38 eV on average (76% of their mean size, or 3.7 decades in a rate at 250 °C), and rev-vdW-DF2 by 0.30 eV (59%). A second check judged r²SCAN+rVV10's mean errors by pass marks that we fixed beforehand. Its measurements are mostly of small molecules, and its desorptions mostly of weakly bound ones, near 200 K. The 55 free-energy barriers to desorption from metals were 22% off, mostly too high, which passes, but is no better than guessing one value for all (rev-vdW-DF2 was 30% off, mostly too low, and misses). Without Au and Ag r²SCAN+rVV10's error is 32%, which would miss. The 31 on bare oxides and graphite were 18% off, which passes (rev-vdW-DF2 was 29% off, and misses). The 20 prefactors of desorption were 1.5 decades off, mostly too high, which only just passes, but is no better than guessing one value for all. The 16 free-energy barriers to a first reaction on metals were 26% off, mostly too low, which misses (rev-vdW-DF2 was 26% off, mostly too low, and misses). The 14 free-energy barriers to a layer's decomposition on metals were 51% off, mostly too high, which misses, and is no better than guessing one value for all (rev-vdW-DF2 was 50% off, and misses). The worst was four times too high, in a perfect layer that left its fragments no free site, and 3 more layers gave no value. The 10 chances that a precursor reacts at a collision were 4.2 decades off, too high in 8, which misses, and is no better than guessing one value for all (rev-vdW-DF2 was 4.0 decades off, too high in 8, and misses). About half of those references are our estimates from the dose that saturates a face, whereas the calculation is for its best site. The 12 chances that H₂ or CH₄ reacts at a collision with a metal were 1.6 decades off, too high in 12, which passes (rev-vdW-DF2 was 1.0 decades off, too high in 10, and passes). The 43 full layers' densities were 27% off, which misses. On metals the outcome was right for 42 of 43 molecules that react on heating, and 18 of 27 that leave whole, which misses. Another 5 of its slowest cases hadn't ended. No rate was checked for a precursor of Mo, Ru or Hf, on a native oxide, or for any precursor on a layer. These are calculated steps on ideal slabs, and no forecast of whether or where a film grows, even where the methods agree. A rule that we built on such steps called 22 of 50 published cases of selective deposition rightly (44%), where always saying “no selectivity” gets 25."], "members": [{"member": "Hf(MeCp)₂Me(OMe) [methoxo(methyl)bis(methylcyclopentadienyl)hafnium]", "note": "The bound molecule comes within 2.9 Å of its periodic image, so its energy includes that contact. The bound molecule has a bond far longer than in the gas (Hf–C, by 57%), so it's only loosely called whole. Its binding, and the barriers that count from it, are those of a molecule that has already opened or partly come apart.", "r²SCAN+rVV10": -2.87, "rev-vdW-DF2": -2.34, "optB88-vdW": -2.79, "HSE06-D3(BJ)": -3.06, "ωB97M-V": -3.09}, {"member": "Hf(OtBu)₄ [tetrakis(tert-butoxo)hafnium]", "note": "The bound molecule comes within 2.3 Å of its periodic image, so its energy includes that contact.", "r²SCAN+rVV10": -3.72, "rev-vdW-DF2": -2.98, "optB88-vdW": -3.67, "HSE06-D3(BJ)": -3.89, "ωB97M-V": -4.06}, {"member": "HfCl₄ [hafnium tetrachloride]", "note": "The bound molecule has a bond far longer than in the gas (Hf–Cl, by 22%), so it's only loosely called whole.", "r²SCAN+rVV10": -3.71, "rev-vdW-DF2": -3.18, "optB88-vdW": -3.41, "HSE06-D3(BJ)": -3.98, "ωB97M-V": -3.96}, {"member": "Mo(CO)₆ [hexacarbonylmolybdenum]", "note": "D3's coefficients for Mo switch near these structures, by a step of about 0.09 eV for each such atom, so HSE06-D3(BJ)'s values are less sure.", "r²SCAN+rVV10": -1.18, "rev-vdW-DF2": -0.84, "optB88-vdW": -1.09, "HSE06-D3(BJ)": -1.21, "ωB97M-V": -1.22}, {"member": "Mo(PhEt)₂ [bis(ethylbenzene)molybdenum]", "note": "The bound molecule comes within 2.5 Å of its periodic image, so its energy includes that contact. ", "r²SCAN+rVV10": -1.61, "rev-vdW-DF2": -1.29, "optB88-vdW": -1.62, "HSE06-D3(BJ)": -1.88, "ωB97M-V": -1.72}, {"member": "MoCl₅ [molybdenum pentachloride]", "r²SCAN+rVV10": -3.35, "rev-vdW-DF2": -2.83, "optB88-vdW": -3.04, "HSE06-D3(BJ)": -3.57}, {"member": "MoF₆ [molybdenum hexafluoride]", "note": "The face has rearranged under the bound molecule, in that 3 of its Hf–O bonds parted. The binding includes that, and no barrier to it was searched for. The search for poses also met a reacted state (MoF₆ → MoF₅(O)* + F*, with what it took from the face in brackets) at about -3.9 eV in r²SCAN+rVV10, below the bound molecule and every product on the surface that is given. No path to it is given, so the molecule may be held more firmly than these values and rates suggest. D3's coefficients for Mo switch near these structures, by a step of about 0.09 eV for each such atom, so HSE06-D3(BJ)'s values are less sure.", "r²SCAN+rVV10": -3.09, "rev-vdW-DF2": -2.43, "optB88-vdW": -2.63, "HSE06-D3(BJ)": -3.0, "ωB97M-V": -3.12}, {"member": "MoOCl₄ [tetrachlorooxomolybdenum]", "note": "The bound molecule has a bond far longer than in the gas (Mo–Cl, by 24%), so it's only loosely called whole. D3's coefficients for Mo switch near these structures, by a step of about 0.10 eV for each such atom, so HSE06-D3(BJ)'s values are less sure.", "r²SCAN+rVV10": -2.93, "rev-vdW-DF2": -2.39, "optB88-vdW": -2.6, "HSE06-D3(BJ)": -3.02, "ωB97M-V": -2.96}, {"member": "MoO₂Cl₂ [dichlorodioxomolybdenum]", "r²SCAN+rVV10": -3.08, "rev-vdW-DF2": -2.62, "optB88-vdW": -2.8, "HSE06-D3(BJ)": -3.23, "ωB97M-V": -3.08}, {"member": "Ru(EtCp)₂ [bis(ethylcyclopentadienyl)ruthenium]", "note": "The bound molecule comes within 2.7 Å of its periodic image, so its energy includes that contact.", "r²SCAN+rVV10": -1.51, "rev-vdW-DF2": -1.23, "optB88-vdW": -1.5, "HSE06-D3(BJ)": -1.67, "ωB97M-V": -1.56}, {"member": "Ru(PhEt)(Et-chd) [(1-ethyl-1,4-cyclohexadiene)(ethylbenzene)ruthenium]", "r²SCAN+rVV10": -1.74, "rev-vdW-DF2": -1.41, "optB88-vdW": -1.72, "HSE06-D3(BJ)": -1.97, "ωB97M-V": -1.85}, {"member": "Ru(dmbd)(CO)₃ [tricarbonyl(2,3-dimethylbutadiene)ruthenium]", "r²SCAN+rVV10": -1.36, "rev-vdW-DF2": -1.02, "optB88-vdW": -1.3, "HSE06-D3(BJ)": -1.36, "ωB97M-V": -1.36}, {"member": "Ru(tmm)(CO)₃ [tricarbonyl(trimethylenemethane)ruthenium]", "note": "The bound molecule has a bond far longer than in the gas (Ru–C, by 69%), so it's only loosely called whole. Its binding, and the barriers that count from it, are those of a molecule that has already opened or partly come apart.", "r²SCAN+rVV10": -1.24, "rev-vdW-DF2": -0.82, "optB88-vdW": -1.11, "HSE06-D3(BJ)": -1.22, "ωB97M-V": -1.16}, {"member": "RuCp₂ [bis(cyclopentadienyl)ruthenium]", "r²SCAN+rVV10": -1.21, "rev-vdW-DF2": -0.96, "optB88-vdW": -1.13, "HSE06-D3(BJ)": -1.29, "ωB97M-V": -1.24}, {"member": "RuO₄ [ruthenium tetroxide]", "r²SCAN+rVV10": -1.51, "rev-vdW-DF2": -1.17, "optB88-vdW": -1.33, "HSE06-D3(BJ)": -1.25}]}, {"quantity": "the energy of the fastest reaction's top, from the reactants, in eV", "methods_and_checks": ["Plane-wave PAW DFT on slabs in the DFT code. Learned potentials proposed the structures, r²SCAN+rVV10 converged them, and any other method is a single point on those. Energies have no zero-point terms. The fastest of the searched reactions is taken for each member, by transition-state theory at 250 °C and 10 Pa, so its sort can change along the series. No rate can exceed the gas's collisions with a site. A star marks what is bound to the surface, and an amorphous face is one small patch, whose sites may not be typical. A product can fall back until its by-product leaves, or until a further step uses it up, which is assumed to take a second. An H atom that splits off an arriving molecule on a metal is assumed not to return. This method's transition states missed our check against measurements: r²SCAN+rVV10 put 18 of 19, mostly of small molecules on silicon and metals, lower against the gas than experiments do, and was off by 0.38 eV on average (76% of their mean size, or 3.7 decades in a rate at 250 °C), and rev-vdW-DF2 by 0.30 eV (59%). A second check judged r²SCAN+rVV10's mean errors by pass marks that we fixed beforehand. Its measurements are mostly of small molecules, and its desorptions mostly of weakly bound ones, near 200 K. The 55 free-energy barriers to desorption from metals were 22% off, mostly too high, which passes, but is no better than guessing one value for all (rev-vdW-DF2 was 30% off, mostly too low, and misses). Without Au and Ag r²SCAN+rVV10's error is 32%, which would miss. The 31 on bare oxides and graphite were 18% off, which passes (rev-vdW-DF2 was 29% off, and misses). The 20 prefactors of desorption were 1.5 decades off, mostly too high, which only just passes, but is no better than guessing one value for all. The 16 free-energy barriers to a first reaction on metals were 26% off, mostly too low, which misses (rev-vdW-DF2 was 26% off, mostly too low, and misses). The 14 free-energy barriers to a layer's decomposition on metals were 51% off, mostly too high, which misses, and is no better than guessing one value for all (rev-vdW-DF2 was 50% off, and misses). The worst was four times too high, in a perfect layer that left its fragments no free site, and 3 more layers gave no value. The 10 chances that a precursor reacts at a collision were 4.2 decades off, too high in 8, which misses, and is no better than guessing one value for all (rev-vdW-DF2 was 4.0 decades off, too high in 8, and misses). About half of those references are our estimates from the dose that saturates a face, whereas the calculation is for its best site. The 12 chances that H₂ or CH₄ reacts at a collision with a metal were 1.6 decades off, too high in 12, which passes (rev-vdW-DF2 was 1.0 decades off, too high in 10, and passes). The 43 full layers' densities were 27% off, which misses. On metals the outcome was right for 42 of 43 molecules that react on heating, and 18 of 27 that leave whole, which misses. Another 5 of its slowest cases hadn't ended. No rate was checked for a precursor of Mo, Ru or Hf, on a native oxide, or for any precursor on a layer. These are calculated steps on ideal slabs, and no forecast of whether or where a film grows, even where the methods agree. A rule that we built on such steps called 22 of 50 published cases of selective deposition rightly (44%), where always saying “no selectivity” gets 25."], "members": [{"member": "Hf(MeCp)₂Me(OMe) [methoxo(methyl)bis(methylcyclopentadienyl)hafnium]", "note": "Hf(MeCp)₂Me(OMe) → Hf(MeCp)₂(OMe)* + Me*. A path with no barrier was found. The bound molecule comes within 2.9 Å of its periodic image, so its energy includes that contact. The bound molecule has a bond far longer than in the gas (Hf–C, by 57%), so it's only loosely called whole. Its binding, and the barriers that count from it, are those of a molecule that has already opened or partly come apart."}, {"member": "Hf(OtBu)₄ [tetrakis(tert-butoxo)hafnium]", "note": "Hf(OtBu)₄ → Hf(OtBu)₃* + OtBu*. Another path is quicker, but mostly turns back (Hf(OtBu)₄ → Hf(OtBu)₃* + OtBu*). The bound molecule comes within 2.3 Å of its periodic image, so its energy includes that contact.", "r²SCAN+rVV10": -2.68, "rev-vdW-DF2": -2.02, "optB88-vdW": -2.63, "HSE06-D3(BJ)": -2.78, "ωB97M-V": -3.03}, {"member": "HfCl₄ [hafnium tetrachloride]", "note": "HfCl₄ → HfCl₃* + Cl*. Its top has no imaginary vibration among the atoms that were moved, so it's very flat, or needs more of the face to move. The bound molecule has a bond far longer than in the gas (Hf–Cl, by 22%), so it's only loosely called whole.", "r²SCAN+rVV10": -3.68, "rev-vdW-DF2": -3.15, "optB88-vdW": -3.4, "HSE06-D3(BJ)": -3.94, "ωB97M-V": -3.92}, {"member": "Mo(CO)₆ [hexacarbonylmolybdenum]", "note": "Mo(CO)₆ → Mo(CO)₅* + CO. Another reaction is quicker, but mostly turns back (Mo(CO)₆ → MoC₆O₆*, with new covalent bonds). D3's coefficients for Mo switch near these structures, by a step of about 0.09 eV for each such atom, so HSE06-D3(BJ)'s values are less sure.", "r²SCAN+rVV10": -0.24, "rev-vdW-DF2": 0.1, "optB88-vdW": -0.17, "HSE06-D3(BJ)": -0.23, "ωB97M-V": -0.19}, {"member": "Mo(PhEt)₂ [bis(ethylbenzene)molybdenum]", "note": "Mo(PhEt)₂ → Mo(PhEt)* + PhEt. Its saddle is DFT's version of a proposed path's top, and wasn't joined to the reactants and the product, so a higher one may lie on the way. The bound molecule comes within 2.5 Å of its periodic image, so its energy includes that contact. ", "r²SCAN+rVV10": 0.11, "rev-vdW-DF2": 0.37, "optB88-vdW": 0.06, "HSE06-D3(BJ)": 0.07, "ωB97M-V": 0.27}, {"member": "MoCl₅ [molybdenum pentachloride]", "note": "MoCl₅ → MoCl₄* + Cl*. A path with no barrier was found."}, {"member": "MoF₆ [molybdenum hexafluoride]", "note": "MoF₆ → MoF₅* + F*. A path with no barrier was found. Its path starts from a shallow minimum 2.20 eV above the bound molecule in r²SCAN+rVV10, so a molecule that has settled needs at least that much. The face has rearranged under the bound molecule, in that 3 of its Hf–O bonds parted. The binding includes that, and no barrier to it was searched for. The search for poses also met a reacted state (MoF₆ → MoF₅(O)* + F*, with what it took from the face in brackets) at about -3.9 eV in r²SCAN+rVV10, below the bound molecule and every product on the surface that is given. No path to it is given, so the molecule may be held more firmly than these values and rates suggest. D3's coefficients for Mo switch near these structures, by a step of about 0.09 eV for each such atom, so HSE06-D3(BJ)'s values are less sure."}, {"member": "MoOCl₄ [tetrachlorooxomolybdenum]", "note": "MoOCl₄ → MoOCl₃* + Cl*. A path with no barrier was found. The bound molecule has a bond far longer than in the gas (Mo–Cl, by 24%), so it's only loosely called whole. D3's coefficients for Mo switch near these structures, by a step of about 0.10 eV for each such atom, so HSE06-D3(BJ)'s values are less sure."}, {"member": "MoO₂Cl₂ [dichlorodioxomolybdenum]", "note": "MoO₂Cl₂ → MoO₂Cl* + Cl*. A path with no barrier was found. "}, {"member": "Ru(EtCp)₂ [bis(ethylcyclopentadienyl)ruthenium]", "note": "Ru(EtCp)₂ → Ru(EtCp)* + EtCp*. Another proposed path, which might be lower, came to nothing in DFT. The bound molecule comes within 2.7 Å of its periodic image, so its energy includes that contact.", "r²SCAN+rVV10": 0.92, "rev-vdW-DF2": 1.21, "optB88-vdW": 0.84, "HSE06-D3(BJ)": 0.84, "ωB97M-V": 1.08}, {"member": "Ru(PhEt)(Et-chd) [(1-ethyl-1,4-cyclohexadiene)(ethylbenzene)ruthenium]", "note": "Ru(PhEt)(Et-chd) → Ru(PhEt)* + Et-chd. ", "r²SCAN+rVV10": -0.16, "rev-vdW-DF2": 0.22, "optB88-vdW": -0.26, "HSE06-D3(BJ)": -0.5, "ωB97M-V": -0.22}, {"member": "Ru(dmbd)(CO)₃ [tricarbonyl(2,3-dimethylbutadiene)ruthenium]", "note": "Ru(dmbd)(CO)₃ → RuC₉H₁₀O₃*, with new covalent bonds.", "r²SCAN+rVV10": -0.83, "rev-vdW-DF2": -0.46, "optB88-vdW": -0.72, "HSE06-D3(BJ)": -0.65, "ωB97M-V": -0.64}, {"member": "Ru(tmm)(CO)₃ [tricarbonyl(trimethylenemethane)ruthenium]", "note": "Ru(tmm)(CO)₃ → RuC₇H₆O₃*, with new covalent bonds. The bound molecule has a bond far longer than in the gas (Ru–C, by 69%), so it's only loosely called whole. Its binding, and the barriers that count from it, are those of a molecule that has already opened or partly come apart.", "r²SCAN+rVV10": -0.92, "rev-vdW-DF2": -0.61, "optB88-vdW": -0.81, "HSE06-D3(BJ)": -0.8, "ωB97M-V": -0.78}, {"member": "RuCp₂ [bis(cyclopentadienyl)ruthenium]", "note": "RuCp₂ → Ru(C₅H₅)* + C₅H₅*. Its top is the highest structure on the lowest way through all that DFT's search calculated, and may be no true saddle.", "r²SCAN+rVV10": 0.55, "rev-vdW-DF2": 0.91, "optB88-vdW": 0.54, "HSE06-D3(BJ)": 0.45, "ωB97M-V": 0.59}]}, {"quantity": "the fastest reaction's effective free-energy barrier G at 250 °C and 10 Pa, in eV, such that its rate for a site is (kT/h) exp(−G/kT)", "methods_and_checks": ["Plane-wave PAW DFT on slabs in the DFT code. Learned potentials proposed the structures, r²SCAN+rVV10 converged them, and any other method is a single point on those. Energies have no zero-point terms. The fastest of the searched reactions is taken for each member, by transition-state theory at 250 °C and 10 Pa, so its sort can change along the series. No rate can exceed the gas's collisions with a site. A star marks what is bound to the surface, and an amorphous face is one small patch, whose sites may not be typical. A product can fall back until its by-product leaves, or until a further step uses it up, which is assumed to take a second. An H atom that splits off an arriving molecule on a metal is assumed not to return. This method's transition states missed our check against measurements: r²SCAN+rVV10 put 18 of 19, mostly of small molecules on silicon and metals, lower against the gas than experiments do, and was off by 0.38 eV on average (76% of their mean size, or 3.7 decades in a rate at 250 °C), and rev-vdW-DF2 by 0.30 eV (59%). A second check judged r²SCAN+rVV10's mean errors by pass marks that we fixed beforehand. Its measurements are mostly of small molecules, and its desorptions mostly of weakly bound ones, near 200 K. The 55 free-energy barriers to desorption from metals were 22% off, mostly too high, which passes, but is no better than guessing one value for all (rev-vdW-DF2 was 30% off, mostly too low, and misses). Without Au and Ag r²SCAN+rVV10's error is 32%, which would miss. The 31 on bare oxides and graphite were 18% off, which passes (rev-vdW-DF2 was 29% off, and misses). The 20 prefactors of desorption were 1.5 decades off, mostly too high, which only just passes, but is no better than guessing one value for all. The 16 free-energy barriers to a first reaction on metals were 26% off, mostly too low, which misses (rev-vdW-DF2 was 26% off, mostly too low, and misses). The 14 free-energy barriers to a layer's decomposition on metals were 51% off, mostly too high, which misses, and is no better than guessing one value for all (rev-vdW-DF2 was 50% off, and misses). The worst was four times too high, in a perfect layer that left its fragments no free site, and 3 more layers gave no value. The 10 chances that a precursor reacts at a collision were 4.2 decades off, too high in 8, which misses, and is no better than guessing one value for all (rev-vdW-DF2 was 4.0 decades off, too high in 8, and misses). About half of those references are our estimates from the dose that saturates a face, whereas the calculation is for its best site. The 12 chances that H₂ or CH₄ reacts at a collision with a metal were 1.6 decades off, too high in 12, which passes (rev-vdW-DF2 was 1.0 decades off, too high in 10, and passes). The 43 full layers' densities were 27% off, which misses. On metals the outcome was right for 42 of 43 molecules that react on heating, and 18 of 27 that leave whole, which misses. Another 5 of its slowest cases hadn't ended. No rate was checked for a precursor of Mo, Ru or Hf, on a native oxide, or for any precursor on a layer. These are calculated steps on ideal slabs, and no forecast of whether or where a film grows, even where the methods agree. A rule that we built on such steps called 22 of 50 published cases of selective deposition rightly (44%), where always saying “no selectivity” gets 25."], "members": [{"member": "Hf(MeCp)₂Me(OMe) [methoxo(methyl)bis(methylcyclopentadienyl)hafnium]", "note": "Hf(MeCp)₂Me(OMe) → Hf(MeCp)₂(OMe)* + Me*. A path with no barrier was found. In r²SCAN+rVV10 that rate is 10^4.1 s⁻¹. Even unreacted, the molecule stays bound for over a second. The bound molecule comes within 2.9 Å of its periodic image, so its energy includes that contact. The bound molecule has a bond far longer than in the gas (Hf–C, by 57%), so it's only loosely called whole. Its binding, and the barriers that count from it, are those of a molecule that has already opened or partly come apart.", "rev-vdW-DF2": 0.94}, {"member": "Hf(OtBu)₄ [tetrakis(tert-butoxo)hafnium]", "note": "Hf(OtBu)₄ → Hf(OtBu)₃* + OtBu*. Another path is quicker, but mostly turns back (Hf(OtBu)₄ → Hf(OtBu)₃* + OtBu*). In r²SCAN+rVV10 that rate is 10^2.3 s⁻¹. Even unreacted, the molecule stays bound for over a second. The bound molecule comes within 2.3 Å of its periodic image, so its energy includes that contact.", "r²SCAN+rVV10": 1.11, "rev-vdW-DF2": 1.04, "optB88-vdW": 1.12, "HSE06-D3(BJ)": 1.18, "ωB97M-V": 1.11}, {"member": "HfCl₄ [hafnium tetrachloride]", "note": "HfCl₄ → HfCl₃* + Cl*. Its top has no imaginary vibration among the atoms that were moved, so it's very flat, or needs more of the face to move. No value is given, since a reaction is crossed far faster than any lasts, so that the rate would rest on what happens next. Even unreacted, the molecule stays bound for over a second. The bound molecule has a bond far longer than in the gas (Hf–Cl, by 22%), so it's only loosely called whole."}, {"member": "Mo(CO)₆ [hexacarbonylmolybdenum]", "note": "Mo(CO)₆ → Mo(CO)₅* + CO. Another reaction is quicker, but mostly turns back (Mo(CO)₆ → MoC₆O₆*, with new covalent bonds). In r²SCAN+rVV10 that rate is 10^0.8 s⁻¹. D3's coefficients for Mo switch near these structures, by a step of about 0.09 eV for each such atom, so HSE06-D3(BJ)'s values are less sure.", "r²SCAN+rVV10": 1.27, "rev-vdW-DF2": 1.62, "optB88-vdW": 1.35, "HSE06-D3(BJ)": 1.29, "ωB97M-V": 1.33}, {"member": "Mo(PhEt)₂ [bis(ethylbenzene)molybdenum]", "note": "Mo(PhEt)₂ → Mo(PhEt)* + PhEt. Its saddle is DFT's version of a proposed path's top, and wasn't joined to the reactants and the product, so a higher one may lie on the way. In r²SCAN+rVV10 that rate is 10^-4.4 s⁻¹. The bound molecule comes within 2.5 Å of its periodic image, so its energy includes that contact. ", "r²SCAN+rVV10": 1.81, "rev-vdW-DF2": 2.05, "optB88-vdW": 1.76, "HSE06-D3(BJ)": 2.0, "ωB97M-V": 2.04}, {"member": "MoCl₅ [molybdenum pentachloride]", "note": "MoCl₅ → MoCl₄* + Cl*. A path with no barrier was found. In r²SCAN+rVV10 that rate is 10^4.1 s⁻¹. Even unreacted, the molecule stays bound for over a second.", "r²SCAN+rVV10": 0.92, "rev-vdW-DF2": 0.92, "optB88-vdW": 0.92, "HSE06-D3(BJ)": 0.92}, {"member": "MoF₆ [molybdenum hexafluoride]", "note": "MoF₆ → MoF₅* + F*. A path with no barrier was found. Its path starts from a shallow minimum 2.20 eV above the bound molecule in r²SCAN+rVV10, so a molecule that has settled needs at least that much. In r²SCAN+rVV10 that rate is 10^4.2 s⁻¹. Even unreacted, the molecule stays bound for over a second. The face has rearranged under the bound molecule, in that 3 of its Hf–O bonds parted. The binding includes that, and no barrier to it was searched for. The search for poses also met a reacted state (MoF₆ → MoF₅(O)* + F*, with what it took from the face in brackets) at about -3.9 eV in r²SCAN+rVV10, below the bound molecule and every product on the surface that is given. No path to it is given, so the molecule may be held more firmly than these values and rates suggest. D3's coefficients for Mo switch near these structures, by a step of about 0.09 eV for each such atom, so HSE06-D3(BJ)'s values are less sure.", "r²SCAN+rVV10": 0.92, "rev-vdW-DF2": 0.92, "optB88-vdW": 0.92, "HSE06-D3(BJ)": 0.92}, {"member": "MoOCl₄ [tetrachlorooxomolybdenum]", "note": "MoOCl₄ → MoOCl₃* + Cl*. A path with no barrier was found. In r²SCAN+rVV10 that rate is 10^4.2 s⁻¹. Even unreacted, the molecule stays bound for over a second. The bound molecule has a bond far longer than in the gas (Mo–Cl, by 24%), so it's only loosely called whole. D3's coefficients for Mo switch near these structures, by a step of about 0.10 eV for each such atom, so HSE06-D3(BJ)'s values are less sure.", "r²SCAN+rVV10": 0.92, "rev-vdW-DF2": 0.92, "optB88-vdW": 0.92, "HSE06-D3(BJ)": 0.92, "ωB97M-V": 0.92}, {"member": "MoO₂Cl₂ [dichlorodioxomolybdenum]", "note": "MoO₂Cl₂ → MoO₂Cl* + Cl*. A path with no barrier was found. No value is given, since a reaction is crossed far faster than any lasts, so that the rate would rest on what happens next. Even unreacted, the molecule stays bound for over a second."}, {"member": "Ru(EtCp)₂ [bis(ethylcyclopentadienyl)ruthenium]", "note": "Ru(EtCp)₂ → Ru(EtCp)* + EtCp*. Another proposed path, which might be lower, came to nothing in DFT. In r²SCAN+rVV10 that rate is 10^-10.2 s⁻¹. The bound molecule comes within 2.7 Å of its periodic image, so its energy includes that contact.", "r²SCAN+rVV10": 2.41, "rev-vdW-DF2": 2.66, "optB88-vdW": 2.33, "HSE06-D3(BJ)": 2.47, "ωB97M-V": 2.61}, {"member": "Ru(PhEt)(Et-chd) [(1-ethyl-1,4-cyclohexadiene)(ethylbenzene)ruthenium]", "note": "Ru(PhEt)(Et-chd) → Ru(PhEt)* + Et-chd. In r²SCAN+rVV10 that rate is 10^-0.1 s⁻¹. ", "r²SCAN+rVV10": 1.36, "rev-vdW-DF2": 1.6, "optB88-vdW": 1.24, "HSE06-D3(BJ)": 1.24, "ωB97M-V": 1.4}, {"member": "Ru(dmbd)(CO)₃ [tricarbonyl(2,3-dimethylbutadiene)ruthenium]", "note": "Ru(dmbd)(CO)₃ → RuC₉H₁₀O₃*, with new covalent bonds. No value is given, since a reaction is crossed far faster than any lasts, so that the rate would rest on what happens next."}, {"member": "Ru(tmm)(CO)₃ [tricarbonyl(trimethylenemethane)ruthenium]", "note": "Ru(tmm)(CO)₃ → RuC₇H₆O₃*, with new covalent bonds. No value is given, since a reaction is crossed far faster than any lasts, so that the rate would rest on what happens next. The bound molecule has a bond far longer than in the gas (Ru–C, by 69%), so it's only loosely called whole. Its binding, and the barriers that count from it, are those of a molecule that has already opened or partly come apart."}, {"member": "RuCp₂ [bis(cyclopentadienyl)ruthenium]", "note": "RuCp₂ → Ru(C₅H₅)* + C₅H₅*. Its top is the highest structure on the lowest way through all that DFT's search calculated, and may be no true saddle. In r²SCAN+rVV10 that rate is 10^-5.9 s⁻¹.", "r²SCAN+rVV10": 1.97, "rev-vdW-DF2": 2.38, "optB88-vdW": 2.06, "HSE06-D3(BJ)": 1.85, "ωB97M-V": 1.99}]}, {"quantity": "the fastest reaction's barrier from the bound molecule, in eV", "methods_and_checks": ["Plane-wave PAW DFT on slabs in the DFT code. Learned potentials proposed the structures, r²SCAN+rVV10 converged them, and any other method is a single point on those. Energies have no zero-point terms. The fastest of the searched reactions is taken for each member, by transition-state theory at 250 °C and 10 Pa, so its sort can change along the series. No rate can exceed the gas's collisions with a site. A star marks what is bound to the surface, and an amorphous face is one small patch, whose sites may not be typical. A product can fall back until its by-product leaves, or until a further step uses it up, which is assumed to take a second. An H atom that splits off an arriving molecule on a metal is assumed not to return. This method's transition states missed our check against measurements: r²SCAN+rVV10 put 18 of 19, mostly of small molecules on silicon and metals, lower against the gas than experiments do, and was off by 0.38 eV on average (76% of their mean size, or 3.7 decades in a rate at 250 °C), and rev-vdW-DF2 by 0.30 eV (59%). A second check judged r²SCAN+rVV10's mean errors by pass marks that we fixed beforehand. Its measurements are mostly of small molecules, and its desorptions mostly of weakly bound ones, near 200 K. The 55 free-energy barriers to desorption from metals were 22% off, mostly too high, which passes, but is no better than guessing one value for all (rev-vdW-DF2 was 30% off, mostly too low, and misses). Without Au and Ag r²SCAN+rVV10's error is 32%, which would miss. The 31 on bare oxides and graphite were 18% off, which passes (rev-vdW-DF2 was 29% off, and misses). The 20 prefactors of desorption were 1.5 decades off, mostly too high, which only just passes, but is no better than guessing one value for all. The 16 free-energy barriers to a first reaction on metals were 26% off, mostly too low, which misses (rev-vdW-DF2 was 26% off, mostly too low, and misses). The 14 free-energy barriers to a layer's decomposition on metals were 51% off, mostly too high, which misses, and is no better than guessing one value for all (rev-vdW-DF2 was 50% off, and misses). The worst was four times too high, in a perfect layer that left its fragments no free site, and 3 more layers gave no value. The 10 chances that a precursor reacts at a collision were 4.2 decades off, too high in 8, which misses, and is no better than guessing one value for all (rev-vdW-DF2 was 4.0 decades off, too high in 8, and misses). About half of those references are our estimates from the dose that saturates a face, whereas the calculation is for its best site. The 12 chances that H₂ or CH₄ reacts at a collision with a metal were 1.6 decades off, too high in 12, which passes (rev-vdW-DF2 was 1.0 decades off, too high in 10, and passes). The 43 full layers' densities were 27% off, which misses. On metals the outcome was right for 42 of 43 molecules that react on heating, and 18 of 27 that leave whole, which misses. Another 5 of its slowest cases hadn't ended. No rate was checked for a precursor of Mo, Ru or Hf, on a native oxide, or for any precursor on a layer. These are calculated steps on ideal slabs, and no forecast of whether or where a film grows, even where the methods agree. A rule that we built on such steps called 22 of 50 published cases of selective deposition rightly (44%), where always saying “no selectivity” gets 25."], "members": [{"member": "Hf(OtBu)₄ [tetrakis(tert-butoxo)hafnium]", "note": "Hf(OtBu)₄ → Hf(OtBu)₃* + OtBu*. Another path is quicker, but mostly turns back (Hf(OtBu)₄ → Hf(OtBu)₃* + OtBu*). The bound molecule comes within 2.3 Å of its periodic image, so its energy includes that contact.", "r²SCAN+rVV10": 1.04, "rev-vdW-DF2": 0.96, "optB88-vdW": 1.04, "HSE06-D3(BJ)": 1.11, "ωB97M-V": 1.04}, {"member": "HfCl₄ [hafnium tetrachloride]", "note": "HfCl₄ → HfCl₃* + Cl*. Its top has no imaginary vibration among the atoms that were moved, so it's very flat, or needs more of the face to move. The bound molecule has a bond far longer than in the gas (Hf–Cl, by 22%), so it's only loosely called whole.", "r²SCAN+rVV10": 0.03, "rev-vdW-DF2": 0.03, "optB88-vdW": 0.01, "HSE06-D3(BJ)": 0.04, "ωB97M-V": 0.03}, {"member": "Mo(CO)₆ [hexacarbonylmolybdenum]", "note": "Mo(CO)₆ → Mo(CO)₅* + CO. Another reaction is quicker, but mostly turns back (Mo(CO)₆ → MoC₆O₆*, with new covalent bonds). D3's coefficients for Mo switch near these structures, by a step of about 0.09 eV for each such atom, so HSE06-D3(BJ)'s values are less sure.", "rev-vdW-DF2": 0.95, "optB88-vdW": 0.91, "HSE06-D3(BJ)": 0.99, "ωB97M-V": 1.02}, {"member": "Mo(PhEt)₂ [bis(ethylbenzene)molybdenum]", "note": "Mo(PhEt)₂ → Mo(PhEt)* + PhEt. Its saddle is DFT's version of a proposed path's top, and wasn't joined to the reactants and the product, so a higher one may lie on the way. The bound molecule comes within 2.5 Å of its periodic image, so its energy includes that contact. ", "r²SCAN+rVV10": 1.72, "rev-vdW-DF2": 1.67, "optB88-vdW": 1.68, "HSE06-D3(BJ)": 1.96, "ωB97M-V": 1.99}, {"member": "Ru(EtCp)₂ [bis(ethylcyclopentadienyl)ruthenium]", "note": "Ru(EtCp)₂ → Ru(EtCp)* + EtCp*. Another proposed path, which might be lower, came to nothing in DFT. The bound molecule comes within 2.7 Å of its periodic image, so its energy includes that contact.", "r²SCAN+rVV10": 2.43, "rev-vdW-DF2": 2.44, "optB88-vdW": 2.34, "HSE06-D3(BJ)": 2.51, "ωB97M-V": 2.65}, {"member": "Ru(PhEt)(Et-chd) [(1-ethyl-1,4-cyclohexadiene)(ethylbenzene)ruthenium]", "note": "Ru(PhEt)(Et-chd) → Ru(PhEt)* + Et-chd. ", "r²SCAN+rVV10": 1.59, "rev-vdW-DF2": 1.63, "optB88-vdW": 1.46, "HSE06-D3(BJ)": 1.47, "ωB97M-V": 1.63}, {"member": "Ru(dmbd)(CO)₃ [tricarbonyl(2,3-dimethylbutadiene)ruthenium]", "note": "Ru(dmbd)(CO)₃ → RuC₉H₁₀O₃*, with new covalent bonds.", "r²SCAN+rVV10": 0.53, "rev-vdW-DF2": 0.57, "optB88-vdW": 0.58, "HSE06-D3(BJ)": 0.71, "ωB97M-V": 0.72}, {"member": "Ru(tmm)(CO)₃ [tricarbonyl(trimethylenemethane)ruthenium]", "note": "Ru(tmm)(CO)₃ → RuC₇H₆O₃*, with new covalent bonds. The bound molecule has a bond far longer than in the gas (Ru–C, by 69%), so it's only loosely called whole. Its binding, and the barriers that count from it, are those of a molecule that has already opened or partly come apart.", "r²SCAN+rVV10": 0.32, "rev-vdW-DF2": 0.21, "optB88-vdW": 0.3, "HSE06-D3(BJ)": 0.42, "ωB97M-V": 0.38}, {"member": "RuCp₂ [bis(cyclopentadienyl)ruthenium]", "note": "RuCp₂ → Ru(C₅H₅)* + C₅H₅*. Its top is the highest structure on the lowest way through all that DFT's search calculated, and may be no true saddle.", "r²SCAN+rVV10": 1.76, "rev-vdW-DF2": 1.87, "optB88-vdW": 1.67, "HSE06-D3(BJ)": 1.74, "ωB97M-V": 1.83}]}]}